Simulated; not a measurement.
{"formula": "TaRu7", "space_group": "P-6m2", "property": "surface energy and work function", "of": {"face": "(1 0 -1 0)", "terminations": ["2 Ru, with TaRu at 0.83 Å beneath it as cut", "2 Ru, with 2 Ru at 0.75 Å and TaRu at 2.33 Å beneath it as cut"]}, "method": {"name": "r²SCAN on a slab", "program": "dft", "known_error": "In our r²SCAN tests, work functions were 0.2 eV too low on average and up to 0.7 (37 faces of 16 crystals), and five elements' mean surface energies within 21% of measurement; compounds' are untested."}, "notes": ["The surface stress is rough: in our test on one face of a metal, it went from 0.8 to 1.9 N/m with the mesh and the thickness.", "The cut breaks 42.2 Ru–Ru (2.65 to 2.79 Å) and 8.4 Ta–Ru (2.73 Å) bonds per nm², for the two new faces together.", "The slab's two sides differ, so its energy and stress are their means, and any pair of numbers is in the order of the terminations.", "The slab is bare and stoichiometric. A learned potential (PET-OMat) chose its cut and starting positions, from which r²SCAN relaxed it, with its middle held. A reconstruction may have been missed, and no other thickness was tried.", "The values leave out spin–orbit coupling."], "values": {"mean_surface_energy_J_per_m2": 2.81, "work_function_eV": [4.65, 4.75], "mean_tensile_surface_stress_averaged_over_directions_N_per_m": 3.4, "outer_atoms_move_out_from_slab_middle_A": [{"Ru": -0.09}, {"Ru": -0.09}]}, "structure": {"cell": {"a": 5.467, "c": 4.331}, "sites": [["Ta", "1a", 0, 0, 0], ["Ru", "1d", "1/3", "2/3", 0.5], ["Ru", "3j", 0.4965, 0.5035, 0], ["Ru", "3k", 0.8284, 0.1716, 0.5]], "relaxed_in": "r²SCAN", "starting_structure": "an ordered model of a disordered alloy, made by putting other elements into a structure from the Materials Project or the Crystallography Open Database and relaxing it with the learned potential PET-OMat", "slab": {"atoms": 24, "thickness_A": 14.2, "surface_cell": {"a": 4.33, "b": 5.47, "gamma": 90.0}}}, "ground_state": {"method": "r²SCAN", "program": "dft", "energy_above_hull_meV_per_atom": 39, "magnetic_order": "none"}, "run_times": {"this_property": ["The learned potential PET-OMat, first guess at the structure, which DFT may not use (8 atoms): 11 s on 4 vCPUs (AMD EPYC).", "The learned potential PET-OMat, screening and relaxations of candidate slabs, 3 runs (at most 112 atoms): from 50 s (1 face) to 2.3 min (12 faces) on 16 vCPUs (AMD EPYC), summing to 4.1 min.", "r²SCAN relaxation in a fixed cell, 4 runs (cell with vacuum): from 21 s (24 atoms, 49 k-points, 5 steps) to 3.5 min (64 atoms, 21 k-points, 7 steps) on 16 vCPUs (AMD EPYC), summing to 5.5 min.", "r²SCAN single point, 5 runs: from 21 s (24 atoms, 100 k-points, cell with vacuum) to 3.3 min (64 atoms, 50 k-points, cell with vacuum) on 16 vCPUs (AMD EPYC), summing to 6.6 min.", "r²SCAN single point, 3 runs (8 atoms): from 30 s (1,500 k-points) to 2.2 min (2,100 k-points) on 4 vCPUs (Intel Xeon), summing to 4.7 min.", "Together these used 4.7 vCPU-hours.", "These runs were for 4 cuts of its faces together."]}}